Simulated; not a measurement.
{"formula": "BiI2F", "space_group": "Immm", "property": "band gap", "method": {"name": "HSE06, without phonons or spin–orbit coupling, but for the values that name the coupling", "program": "dft", "known_error": "In our tests on 56 compounds of Tl, Pb or Bi, HSE06 without spin–orbit coupling missed the measured gap by 0.5 eV on average, and was usually too wide."}, "notes": ["HSE06's band edges were sought on its k-mesh, at points where the ground state's bands lie at or near their edges, and where its own levels pointed to a narrower gap. So a place that symmetry doesn't fix is usually taken from those bands, and is only rough.", "The change that spin–orbit coupling makes to the gap is from HSE06 made self-consistent with it.", "In our tests on 16 gaps under 4 eV, HSE06 with the coupling was 0.2 eV narrower than measured on average, and it can be 1 eV narrower in an ionic crystal.", "Coordinates of k are in the reciprocal axes of the conventional cell."], "structure": {"cell": {"a": 4.351, "b": 4.523, "c": 14.307}, "sites": [["Bi", "2a", 0, 0, 0], ["I", "4j", 0.5, 0, 0.1532], ["F", "2d", 0.5, 0, 0.5]], "relaxed_in": "r²SCAN+rVV10", "starting_structure": "a calculated one from the Alexandria database"}, "values": {"band_gap_eV": 3.02, "gap_type": "indirect", "valence_top_at": "near k = (0.19, 0.43, 0)", "conduction_bottom_at": "zone-boundary point k = (0, 0.5, 0.5)", "least_direct_gap_eV": 3.13, "least_direct_gap_at": "zone-boundary point k = (0, 0.5, 0.5)", "band_gap_with_spin_orbit_eV": 1.99, "least_direct_gap_with_spin_orbit_eV": 2.08}, "ground_state": {"method": "r²SCAN+rVV10", "program": "dft", "energy_above_hull_meV_per_atom": 74, "band_gap_eV": 2.65, "band_gap_with_spin_orbit_eV": 1.67, "magnetic_order": "none"}, "run_times": {"this_property": ["HSE06 single point with band energies, 2 runs (4 atoms): 6 s (32 k-points, bands at 3 k-points) and 14 s (64 k-points, bands at 9 k-points) on 16 vCPUs.", "HSE06+SOC single point with band energies (4 atoms, 32 k-points, bands at 3 k-points): 48 s on 16 vCPUs (Intel Xeon).", "Together these used 18 vCPU-minutes."]}}